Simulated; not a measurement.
{"formula": "CuAl", "space_group": "P2_12_12_1", "property": "electric field gradients and quadrupole couplings", "method": {"name": "r²SCAN", "program": "dft", "known_error": "In our tests on 74 crystals, 83 quadrupole couplings of various elements lay typically 10% from the measured ones, and within 25% four times in five, though small ones can be far off."}, "notes": ["The gradients are for atoms at rest. Vzz is the tensor's principal value of largest size. A coupling is the size of eQVzz/h, for the isotope's tabulated quadrupole moment Q (Stone, IAEA, INDC(NDS)-0833, 2021). A site's number counts its element's sites in the structure's order."], "caution": "Some of these results are doubtful; see the notes after them.", "structure": {"cell": {"a": 4.666, "b": 4.945, "c": 9.237}, "sites": [["Cu", "4a", 0.1756, 0.0016, 0.3209], ["Cu", "4a", 0.1835, 0.3146, 0.5582], ["Al", "4a", 0.1562, 0.1783, 0.0624], ["Al", "4a", 0.1629, 0.5123, 0.8043]], "relaxed_in": "r²SCAN", "starting_structure": "a calculated one from the Alexandria database"}, "values": {"sites": {"Cu1": {"Vzz_1e21_V_per_m2": -0.92, "asymmetry": 0.87, "Vzz_axis": "at 29° to its shortest bond (to Al)", "isotope": "63Cu", "quadrupole_coupling_size_MHz": 4.91, "highest_NQR_line_MHz": 2.75}, "Cu2": {"Vzz_1e21_V_per_m2": 2.03, "asymmetry": 0.28, "Vzz_axis": "at 74° to its shortest bond (to Al)", "isotope": "63Cu", "quadrupole_coupling_size_MHz": 10.8, "highest_NQR_line_MHz": 5.47}, "Al1": {"Vzz_1e21_V_per_m2": -1.02, "asymmetry": 0.89, "isotope": "27Al", "quadrupole_coupling_size_MHz": 3.6, "highest_NQR_line_MHz": 0.97}, "Al2": {"Vzz_1e21_V_per_m2": -1.54, "asymmetry": 0.66, "isotope": "27Al", "quadrupole_coupling_size_MHz": 5.45, "highest_NQR_line_MHz": 1.53}}}, "ground_state": {"method": "r²SCAN", "program": "dft", "energy_above_hull_meV_per_atom": 95, "magnetic_order": "none"}, "notes_on_the_results": {"notes": ["At Cu1, a coarser mesh of k-points changes the gradient by 6%.", "By Löwdin's projections, Cu1's d orbitals hold 9.71 electrons, and dxy + dx²−y² − (dxz + dyz)/2 − dz² is +0.02, with z along the axis of Vzz; Cu2's d orbitals hold 9.73 electrons, and dxy + dx²−y² − (dxz + dyz)/2 − dz² is +0.02, with z along the axis of Vzz. These counts move charge from anions to cations, so they compare only between sites with like neighbours, and to about 0.03 electron. A positive imbalance makes Vzz more positive, but uneven p orbitals, which aren't counted, often outweigh it.", "At Al1 and Al2, a coarser mesh of k-points may change the gradient by up to a quarter, or by 0.04 × 10²¹ V/m² where it is small.", "Where the asymmetry is near 1, Vzz's sign and axis say little.", "The remaining notes are on the crystal's structure and ground state.", "The crystal lies 95 meV per atom above another structure of this formula, a measured one (COD 9017528) in space group C2/m."]}, "run_times": {"this_property": ["r²SCAN single point with electric field gradients, 2 runs (16 atoms): 20 s (432 k-points) and 36 s (900 k-points) on 16 vCPUs.", "r²SCAN single point (16 atoms, 432 k-points): 25 s on 16 vCPUs (AMD EPYC).", "Together these used 22 vCPU-minutes."]}}